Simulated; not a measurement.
{"formula": "ScTi9N9", "space_group": "P-1", "property": "orbital make-up of the electronic states", "method": {"name": "r²SCAN, with Löwdin's projections of the states", "program": "our DFT code", "known_error": "In our tests on 61 crystals, our DFT code and VASP agreed within 0.05 eV on a centre and 1 point on a share nine times in ten, but another choice of orbitals often changes a share by 10 to 60% of itself, and typically moves a centre by 0.1 eV, or by 0.3 for an early metal's d and 0.7 for a metal's p."}, "notes": ["Our DFT code projects the states on free atoms' orbitals, made orthogonal by Löwdin's method, and our own script averages over energy, so counts and shares are approximate.", "A shell's centre is the mean energy of the middle 80% of its filled states, over all its element's atoms, and its marks are the means around their 10% and 90% points. Its count includes its share of the bonds, so a formally empty shell has one too.", "What a shell has below the lowest energy that is counted, as in the 2s bands of N, O and F, is left out, so its count can be short.", "Energies are from the Fermi level, and states are counted down to −12 eV. A shell may have gaps between its marks, so its centre is a mean and needn't be a level. Weight in a distant band can pull a mark far out, and the centre too.", "Densities of states are of both spins, and are converged to about 5%, except beside narrow peaks and in dips. Those at the Fermi level are averaged over about 0.1 eV, so beside a steep edge they take in its tail.", "The rest of the states lies in shells that aren't named, such as most elements' outer s, or in no orbital, as between the atoms. Most metals' empty p shells aren't projected on, so their neighbours' counts and shares take in part of that weight.", "The d shell of Sc is wide enough to take in part of the neighbours' states, so its weight in the filled states and at the Fermi level can be too high."], "structure": {"cell": {"a": 5.2, "b": 6.016, "c": 6.737, "alpha": 77.11, "beta": 75.06, "gamma": 73.17}, "sites": [["Sc", "1a", 0, 0, 0], ["Ti", "1c", 0, 0.5, 0], ["Ti", "2i", 0.1864, 0.297, 0.6015], ["Ti", "2i", 0.1913, 0.8074, 0.6059], ["Ti", "2i", 0.3924, 0.6034, 0.1905], ["Ti", "2i", 0.3968, 0.1009, 0.2067], ["N", "1f", 0.5, 0, 0.5], ["N", "2i", 0.098, 0.4005, 0.3006], ["N", "2i", 0.1016, 0.8974, 0.3066], ["N", "2i", 0.3065, 0.2051, 0.8962], ["N", "2i", 0.3067, 0.6933, 0.8984]], "relaxed_in": "r²SCAN", "starting_structure": "a calculated one from the Materials Project"}, "values": {"filled_shells": {"Sc 3d": {"electrons_per_atom": 1.6, "centre_eV": -4.31, "lower_mark_eV": -6.9, "upper_mark_eV": -0.8}, "Ti 3d": {"electrons_per_atom": 2.5, "centre_eV": -3.61, "lower_mark_eV": -6.5, "upper_mark_eV": -0.4}, "N 2p": {"electrons_per_atom": 4.2, "centre_eV": -5.41, "lower_mark_eV": -7.0, "upper_mark_eV": -3.9}}, "states_at_the_fermi_level_per_eV_per_atom": 0.4, "mean_states_per_eV_per_atom_in_ranges_from_the_fermi_level": {"−1.5 to 0 eV": 0.29, "−0.3 to 0 eV": 0.4, "0 to 0.3 eV": 0.4, "0 to 1.5 eV": 0.61}, "shares_at_the_fermi_level_percent": {"Ti 3d": 84, "N 2p": 11, "Sc 3d": 3, "the rest": 3}, "states_at_the_fermi_level_per_eV_per_atom_of_its_element": {"Sc 3d": 0.22, "Ti 3d": 0.7, "N 2p": 0.09}}, "ground_state": {"method": "r²SCAN", "program": "our DFT code", "energy_above_hull_meV_per_atom": 18, "magnetic_order": "none"}, "notes_on_the_results": {"notes": ["Within 1.5 eV of the Fermi level the density of states, per eV and atom and averaged over about 0.1 eV, is highest (0.95) at the upper end of that range. Within 1.5 eV of the Fermi level it is lowest (0.18) at the lower end of that range."]}, "run_times": {"this_property": ["Our DFT code, r²SCAN single point with density of states (19 atoms, 252 k-points, 1,680-point k-mesh for the density of states): 80 s on 16 vCPUs (AMD EPYC)."]}}